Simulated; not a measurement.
{"formula": "PrRu4As12", "space_group": "Im-3", "property": "Mössbauer parameters", "of": {"nucleus": "99Ru"}, "method": {"name": "r²SCAN", "program": "our DFT code", "known_error": "In our tests its isomer shifts missed 11 measured ones by 0.06 mm/s on average, of a range of 1.9."}, "notes": ["The parameters are for atoms at rest. Velocities are for the γ ray of 89.4 keV. The coupling is eQVzz, for the excited level's tabulated quadrupole moment Q of +231 mb (Stone, IAEA, INDC(NDS)-0833, 2021).", "The isomer shift is against Ru metal, from the density at the nucleus by a straight line that is fitted to the measured shifts of 11 sites. Four of those are complex ions, which we calculated in salts of our own choice. We haven't compared this nucleus's calculated couplings with measured ones. Any hyperfine field from the 4f moments of Pr is left out.", "The remaining notes are on the crystal's structure and ground state.", "Pr is calculated as trivalent, with its 4f electrons held in the core, so their moment and levels are left out. Its PAW file is pslibrary's, regenerated with an added f projector that was set by agreement with VASP."], "structure": {"cell": {"a": 8.541}, "sites": [["Pr", "2a", 0, 0, 0], ["Ru", "8c", 0.25, 0.25, 0.25], ["As", "24g", 0, 0.1496, 0.3499]], "relaxed_in": "r²SCAN", "starting_structure": "a calculated one from the Materials Project"}, "values": {"sites": {"Ru": {"isomer_shift_mm_per_s": -0.38, "quadrupole_coupling_mm_per_s": 0.52, "Vzz_1e21_V_per_m2": 6.71, "asymmetry": 0, "Vzz_axis": "along ⟨111⟩"}}}, "ground_state": {"method": "r²SCAN", "program": "our DFT code", "energy_above_hull_meV_per_atom": 1, "magnetic_order_without_4f_moments": "none"}, "notes_on_the_results": {"notes": ["By Löwdin's projections, Ru's d orbitals hold 7.48 electrons, and dxy + dx²−y² − (dxz + dyz)/2 − dz² is −0.01, with z along the axis of Vzz. These counts move charge from anions to cations, so they compare only between sites with like neighbours, and to about 0.03 electron. A positive imbalance makes Vzz more positive, but uneven p orbitals, which aren't counted, often outweigh it."]}, "run_times": {"this_property": ["Our DFT code, r²SCAN single point with electric field gradients (17 atoms, 9×9×9 k-mesh): 15 s on 16 vCPUs (AMD EPYC).", "Our DFT code, r²SCAN single point with electric field gradients (17 atoms, 256 k-points): 21 s on 4 vCPUs (AMD EPYC).", "Our DFT code, r²SCAN single point (17 atoms, 256 k-points): 25 s on 4 vCPUs (AMD EPYC).", "Together these used 7.1 vCPU-minutes."]}}